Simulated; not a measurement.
{"formula": "La8CoIr3", "space_group": "R-3m", "property": "a calculation that gave no result", "of": {"calculation": "magnetocrystalline anisotropy", "settings": {"functional": "r2SCAN", "self-consistent": false}}, "method": {"name": "magnetocrystalline anisotropy, for the crystal as relaxed in r²SCAN+rVV10", "program": "dft"}, "notes": ["The remaining notes are on the crystal's structure and ground state.", "r²SCAN puts the magnetic metals Cr, Fe and Co too low in energy beside many of their compounds, so one that has been made can seem unstable, most of all where that element is among its competing phases."], "caution": "The crystal's structure or ground state is in some doubt; see the notes after the results.", "structure": {"cell": {"a": 8.554, "c": 17.407}, "sites": [["La", "6c", 0, 0, 0.2516], ["La", "18h", 0.1626, 0.8374, 0.0819], ["Co", "3a", 0, 0, 0], ["Ir", "9e", 0.5, 0, 0]], "relaxed_in": "r²SCAN+rVV10", "starting_structure": "a calculated one from the Alexandria database"}, "ground_state": {"method": "r²SCAN+rVV10", "program": "dft", "energy_above_hull_meV_per_atom": 63, "magnetic_order": "ferromagnetic"}, "notes_on_the_results": {"notes": ["The anisotropy is not settled, since the spins' response to spin–orbit coupling could not be solved.", "The remaining notes are on the crystal's structure and ground state.", "The crystal's strongest bonds, judged by their lengths, formed layers before its relaxation, and now form a three-dimensional network.", "DFT often gives a metal weak moments that the real one lacks, so this one's may not be real."]}, "run_times": {"this_calculation": ["r²SCAN single point with force-theorem magnetic anisotropy, stopped by an error (12 atoms, 5×5×5 k-mesh, spin-polarised): 1.8 min on 16 vCPUs (AMD EPYC)."]}}